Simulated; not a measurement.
{"material": "amorphous In₆₆Zn₁₆Ga₁₁Sn₇ oxide", "nominal_atomic_percent": {"Ga": 4.48, "In": 26.88, "O": 59.27, "Sn": 2.85, "Zn": 6.52}, "how_its_cells_were_made": "The learned potential PET-MAD-S 1.6 cooled 6 melts of about 100 atoms (starting temperature 3000 to 3500 K) at 67 to 210 K/ps, with its pressure corrected to DFT's, to 45% of their starting temperature, and then to 300 K in a few ps. VASP, in r²SCAN+rVV10 without spin, then relaxed each glass's atoms and volume at 0 K. Springs kept the hot anions from pairing. So fast a quench leaves more disorder than a real glass has, and the composition may really crystallise or unmix.", "cell": "Number 2 of 6. One cell's values scatter about the glass's.", "atoms_in_the_cell": {"Ga": 4, "In": 28, "O": 61, "Sn": 3, "Zn": 7}, "structure": {"method": "A learned potential's quench, last relaxed in r²SCAN+rVV10 by our DFT code.", "cubic_cell_side_angstrom": 11.041, "positions_angstrom": {"Ga": [[3.97, 0.16, 1.8], [5.98, 9.56, 0.99], [9.52, 5.24, 5.4], [1.26, 7.4, 5.12]], "In": [[6.5, 0.46, 4.29], [0.81, 10.15, 3.28], [4.21, 4.32, 8.17], [6.63, 6.64, 1.38], [1.2, 5.24, 2.77], [1.6, 7.61, 8.91], [5.17, 1.21, 9.67], [6.43, 5.84, 6.56], [10.2, 7.76, 1.83], [3.73, 1.39, 6.88], [1.84, 2.35, 9.42], [3.74, 9.82, 4.76], [6.74, 4.22, 3.77], [10.99, 2.12, 4.67], [1.04, 10.34, 7.28], [1.37, 4.82, 6.94], [10.21, 2.69, 7.8], [6.51, 9.44, 7.14], [4.03, 5.97, 4.15], [9.24, 10.57, 5.69], [4.13, 3.84, 0.92], [3.25, 6.98, 0.53], [7.27, 2.23, 6.89], [7.08, 8.27, 3.97], [7.2, 4.1, 10.16], [10.66, 5.7, 10.27], [9.23, 4.11, 1.81], [9.17, 0.08, 1.92]], "O": [[8.48, 5.85, 6.84], [0.53, 1.2, 8.15], [3.25, 7.81, 4.91], [10.76, 9.76, 1.39], [10.94, 0.94, 2.78], [2.02, 4.01, 1.27], [7.17, 4.62, 1.53], [5.65, 10.4, 8.79], [1.8, 5.56, 4.84], [3.74, 7.97, 9.8], [10.77, 6.69, 8.4], [5.75, 9.56, 4.99], [10.54, 6.79, 5.6], [5.39, 2.38, 7.87], [6.87, 3.88, 5.84], [7.25, 0.24, 6.34], [8.36, 10.45, 3.72], [9.14, 4.39, 10.7], [10.74, 3.92, 6.05], [8.72, 1.92, 0.99], [7.96, 8.35, 8.41], [4.4, 5.32, 6.21], [4.93, 5.73, 0.4], [1.35, 6.78, 10.8], [4.58, 1.16, 4.93], [6.18, 6.32, 4.32], [9.59, 10.66, 9.9], [1.91, 2.3, 3.94], [3.6, 3.39, 9.97], [10.16, 9.53, 7.24], [10.93, 3.46, 2.87], [10.62, 5.76, 1.58], [5.44, 7.63, 7.38], [9.38, 1.72, 6.04], [1.0, 1.37, 0.13], [2.99, 10.56, 6.52], [0.56, 8.12, 3.52], [3.27, 0.8, 8.96], [3.45, 1.89, 1.77], [8.78, 4.81, 3.83], [1.64, 8.18, 6.82], [4.49, 10.47, 0.19], [1.54, 9.68, 9.32], [6.59, 8.07, 10.77], [5.99, 2.55, 11.03], [2.88, 6.46, 2.45], [0.3, 10.95, 5.2], [8.12, 8.56, 5.8], [6.08, 5.25, 8.8], [2.86, 10.29, 2.93], [2.63, 3.12, 7.25], [8.23, 7.59, 2.42], [2.68, 5.93, 8.09], [0.44, 3.98, 8.91], [5.56, 8.28, 2.26], [8.28, 2.53, 8.77], [5.76, 0.12, 2.29], [7.66, 10.27, 0.61], [9.56, 7.59, 10.85], [4.64, 4.11, 3.14], [7.18, 2.21, 3.4]], "Sn": [[1.33, 2.23, 1.92], [8.41, 9.03, 10.21], [9.47, 7.64, 7.16]], "Zn": [[8.87, 1.34, 10.2], [3.62, 9.9, 9.44], [3.61, 7.22, 6.81], [0.39, 10.58, 10.6], [3.8, 2.52, 3.84], [6.78, 1.82, 1.59], [5.54, 7.22, 9.34]]}}, "density": {"method": "The volume that VASP's r²SCAN+rVV10 gave after the learned potential's quench.", "known_error": "It was 4% from the measured density (root mean square) in 45 oxide glasses and dense films.", "g_per_cm3": 6.52}, "thermal_conductivity": {"method": "Calculated by the harmonic theory of Allen and Feldman, in r²SCAN+rVV10 without spin, by our plane-wave PAW DFT code. That relaxed the cell's atoms again at its volume, to 0.003 eV/Å, and found its force constants by perturbation theory, at 500 eV and Γ. They were interpolated to 4×4×4 wavevectors, with the long-ranged forces of the Born charges. A mode's diffusivity sums its couplings to the others by the heat flux, and we gave that sum's delta function a Gaussian's standard deviation of 0.95 meV, which is four spacings of the lower half of the modes. The modes have Bose–Einstein statistics, and the structure is frozen at every temperature. Anharmonicity, the long free paths of sound waves, any electrons' heat and a film's interfaces are left out.", "known_error": "It usually reads low, and it failed its check on films. For about 55 bulk oxide glasses at room temperature, it gave a median 0.8 of the measured value, and 0.65 to 1.1 for eight in ten. About a quarter of those were measured as diffusivities, which we multiplied by our own heat capacities. For 19 oxide and nitride films the median was 0.8 too, but that range was 0.5 to 1.6, and it predicted the changes between one laboratory's films no better than assuming none. In–Zn and In–Ga–Zn oxides read 0.45 to 0.75, and no oxide of Hf or Zr could be checked. Other temperatures are nearly unchecked, and the cold values can be much lower still, as Si₃N₄'s was at 100 K.", "at_300_k_w_per_m_k": 0.797, "along_x_y_and_z_at_300_k_w_per_m_k": [0.814, 0.787, 0.791], "by_temperature_w_per_m_k": {"100 K": 0.452, "150 K": 0.592, "200 K": 0.687, "250 K": 0.753, "300 K": 0.797, "400 K": 0.851, "500 K": 0.88, "600 K": 0.897}}, "dielectric_response": {"method": "Perturbation theory in r²SCAN+rVV10 by our DFT code, on a shifted 2×2×2 mesh, with the ions' part from the harmonic modes at Γ. One soft mode can dominate that part in a cell.", "known_error": "These weren't themselves checked against measurements. In 356 oxide cells both constants were a median 2% above those of a method in VASP, whose static constant erred by about 25% against measured oxides. That one was 1.6 to 1.8 times too high for five of nine films with much La or Zr, and only 0.4 to 0.6 of the four highest measured constants, those of Nb₂O₅, SrTa₂O₆, LaLuO₃ and a bismuth borate.", "electronic_dielectric_constant": 4.45, "static_dielectric_constant": 15.0, "mean_born_charges_e": {"Ga": 2.9, "In": 3.25, "O": -2.12, "Sn": 3.94, "Zn": 2.15}}, "notes_on_the_results": {"remarks": ["1 of the 6 melts showed Bragg peaks at first, and ended amorphous only when cooled again, faster."]}, "run_times": ["r²SCAN+rVV10 relaxation, perturbation theory with a field and Allen–Feldman sums in our DFT code (103 atoms): 640 s on 16 vCPUs (AMD EPYC)."]}